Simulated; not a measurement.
{"formula": "Cs2Mo3O10", "space_group": "C2/c", "property": "effective masses", "method": {"name": "r²SCAN without spin–orbit coupling or phonons, as the bare bands' conductivity masses, averaged over each edge's carriers at 300 K", "program": "The DFT code and BoltzTraP2 26.3.1"}, "notes": ["A carrier's mass is the harmonic mean over directions.", "The distance to the next band is the least at one k-point, among the states within 0.1 eV of the edge.", "A density-of-states mass gives the effective density of states at 300 K, and can lie under the conductivity mass where a band isn't parabolic.", "Values are capped at 50 mₑ. A heavier mass is only rough, and the interpolation's noise can make it far too light.", "Coordinates of k are in the reciprocal axes of the conventional cell.", "The remaining notes are on the crystal's structure and ground state.", "In a wide-gap oxide of Ti, V, Nb, Ta, Mo or W, the gap in r²SCAN is typically 0 to 15% below the measured edge of absorption, by our tests."], "caution": "Some of these results are doubtful; see the notes after them.", "structure": {"cell": {"a": 14.548, "b": 8.536, "c": 9.506, "beta": 97.03}, "sites": [["Cs", "8f", 0.178, 0.0775, 0.1616], ["Mo", "4e", 0, 0.7684, 0.25], ["Mo", "8f", 0.1051, 0.4339, 0.5249], ["O", "8f", 0.0238, 0.4312, 0.904], ["O", "8f", 0.0473, 0.1062, 0.88], ["O", "8f", 0.1159, 0.2934, 0.684], ["O", "8f", 0.1419, 0.3137, 0.3987], ["O", "8f", 0.1927, 0.4355, 0.0789]], "relaxed_in": "r²SCAN", "starting_structure": "a measured one from the Crystallography Open Database"}, "values": {"electron_mass_mₑ": 8.5, "electron_masses_by_direction_mₑ": {"along c": 3.0, "normal to the bc plane": "over 50", "along b": "over 50"}, "electron_density_of_states_mass_mₑ": 15, "effective_density_of_conduction_states_at_300_K_per_cm3": 1.5e+21, "conduction_bottom_at": "near k = (0.53, 0, −0.45)", "distance_to_the_next_conduction_band_eV": 0.0, "hole_mass_mₑ": 12, "hole_masses_by_direction_mₑ": {"at 2° from the normal to the ab plane": 4.5, "at 2° from a": "over 50", "along b": "over 50"}, "hole_density_of_states_mass_mₑ": 9.3, "effective_density_of_valence_states_at_300_K_per_cm3": 7.1e+20, "valence_top_at": "zone-boundary point k = (1, 0, 0)", "distance_to_the_next_valence_band_eV": 0.0}, "ground_state": {"method": "r²SCAN", "program": "dft", "energy_above_hull_meV_per_atom": 0, "magnetic_order": "none"}, "notes_on_the_results": {"notes": ["Electrons, whose edge lies at a point near k = (0.53, 0, −0.45): 3.04 mₑ along c, 63 normal to the bc plane and 110 along b, with a harmonic mean of 8.49. Their density-of-states mass, with all bands and valleys, is 15.2 mₑ. At the edge's own wavevector, the next band lies 0.03 eV higher. Among the states within 0.1 eV of the edge, that vertical distance falls to zero.", "Holes, whose edge lies at the zone-boundary point k = (1, 0, 0): 4.47 mₑ at 2° from the normal to the ab plane, 57 at 2° from a and 61 along b, with a harmonic mean of 11.6. Their density-of-states mass, with all bands and valleys, is 9.30 mₑ. At the edge's own wavevector, the next band lies 0.18 eV lower. Among the states within 0.1 eV of the edge, that vertical distance falls to zero.", "A check of the slopes at some points suggests that the interpolation makes the holes about 9% too heavy."], "on_the_method": {"known_error": "We have no test on bands as narrow as its electrons' and holes', whose masses depend strongly on the functional, and whose real carriers often hop as small polarons."}}, "run_times": {"this_property": ["r²SCAN single point with band energies, 5 runs (30 atoms, 18 k-points): from 14 s (bands at 33 k-points) to 66 s (bands at 320 k-points) on 16 vCPUs (AMD EPYC), summing to 4.0 min.", "r²SCAN single point with band energies (30 atoms, 18 k-points, bands at 1 k-point): 18 s on 4 vCPUs (AMD EPYC).", "BoltzTraP2, band interpolation and Boltzmann transport (30 atoms, 16 bands, 474 irreducible k-points): 10 s on 4 vCPUs (AMD EPYC).", "Together these used 67 vCPU-minutes."]}}